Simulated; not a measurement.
{"formula": "VRh4Zn3", "space_group": "R-3m", "property": "orbital make-up of the electronic states", "method": {"name": "r²SCAN, with Löwdin's projections of the states", "program": "our DFT code", "known_error": "In our tests on 61 crystals, our DFT code and VASP agreed within 0.05 eV on a centre and 1 point on a share nine times in ten, but another choice of orbitals often changes a share by 10 to 60% of itself, and typically moves a centre by 0.1 eV, or by 0.3 for an early metal's d and 0.7 for a metal's p."}, "notes": ["Our DFT code projects the states on free atoms' orbitals, made orthogonal by Löwdin's method, and our own script averages over energy, so counts and shares are approximate.", "A shell's centre is the mean energy of the middle 80% of its filled states, over all its element's atoms, and its marks are the means around their 10% and 90% points. Its count includes its share of the bonds, so a formally empty shell has one too.", "In our tests against measurement (in arXiv:1505.05245 and arXiv:2007.11150), r²SCAN put the d states of Zn and Cd 1.6 to 3.2 eV too high.", "Energies are from the Fermi level, and states are counted down to −12 eV, or −17 for V 3d and Zn 3d. A shell may have gaps between its marks, so its centre is a mean and needn't be a level. Weight in a distant band can pull a mark far out, and the centre too.", "Densities of states are of both spins, and are converged to about 5%, except beside narrow peaks and in dips. Those at the Fermi level are averaged over about 0.1 eV, so beside a steep edge they take in its tail.", "The rest of the states lies in shells that aren't named, such as most elements' outer s, or in no orbital, as between the atoms. Most metals' empty p shells aren't projected on, so their neighbours' counts and shares take in part of that weight."], "structure": {"cell": {"a": 4.229, "c": 20.62}, "sites": [["V", "3a", 0, 0, 0], ["Rh", "6c", 0, 0, 0.1222], ["Rh", "6c", 0, 0, 0.3732], ["Zn", "3b", 0, 0, 0.5], ["Zn", "6c", 0, 0, 0.2487]], "relaxed_in": "r²SCAN", "starting_structure": "a guess, made by putting other elements into another crystal's structure, and relaxing or resizing it with learned potentials"}, "values": {"filled_shells": {"V 3d": {"electrons_per_atom": 3.7, "centre_eV": -2.87, "lower_mark_eV": -4.9, "upper_mark_eV": -0.8}, "Rh 4d": {"electrons_per_atom": 8.6, "centre_eV": -2.66, "lower_mark_eV": -5.1, "upper_mark_eV": -1.0}, "Zn 3d": {"electrons_per_atom": 10.0, "centre_eV": -7.04, "lower_mark_eV": -7.4, "upper_mark_eV": -6.0}}, "states_at_the_fermi_level_per_eV_per_atom": 0.4, "mean_states_per_eV_per_atom_in_ranges_from_the_fermi_level": {"−1.5 to 0 eV": 0.8, "−0.3 to 0 eV": 0.45, "0 to 0.3 eV": 0.33, "0 to 1.5 eV": 0.79}, "shares_at_the_fermi_level_percent": {"Rh 4d": 57, "V 3d": 24, "Zn 3d": 1, "the rest": 17}, "states_at_the_fermi_level_per_eV_per_atom_of_its_element": {"V 3d": 0.78, "Rh 4d": 0.46, "Zn 3d": 0.015}}, "ground_state": {"method": "r²SCAN", "program": "our DFT code", "energy_above_hull_meV_per_atom": 2, "magnetic_order": "none"}, "notes_on_the_results": {"notes": ["Within 1.5 eV of the Fermi level the density of states, per eV and atom and averaged over about 0.1 eV, is highest (1.50) at +1.00 eV. It stays above half of that from +0.53 to +1.23 eV. Within 1.5 eV of the Fermi level it is lowest (0.28) at +0.30 eV."]}, "run_times": {"this_property": ["Our DFT code, r²SCAN single point with density of states (8 atoms, 10×10×10 k-mesh, 18×18×18 k-mesh for the density of states): 48 s on 16 vCPUs (Intel Xeon)."]}}